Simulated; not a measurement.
{"series": "Loss of X from PtX3 as a radical, in the gas", "what_changes": "the ligand X", "about": "These values are gathered from the members' own records, and the series may have further members that aren't given here. A pair of members is compared in the methods that have both. The methods disagree on it if two put it in opposite orders, each by more than any stated margin, and it's otherwise too close to tell if one is within that margin. Signs are counted likewise. A percentage is null where the mean size is within the margin. Agreement between methods doesn't show that they're right.", "quantities": [{"quantity": "the reaction's enthalpy at 298 K, in kJ/mol", "methods_and_checks": ["Single points, in Gaussian bases, on PBE0-D3(BJ) structures, with shared vibrational and spin–orbit terms. CCSD(T) is in a triple-zeta basis, with MP2's correction to quadruple zeta. A member may never have been made. The check that follows covers only the members that are marked as within it. On 30 measured transition metals' bond enthalpies (nearly all to F, Cl or methyl, and none of them to Zr or Hf), ωB97M-V is off by a mean of 18 kJ/mol (4.8%), and passes the marks that were set beforehand."], "members": [{"member": "PtF3 (X = F)", "note": "PtF2 has a degenerate ground state, whose spin–orbit lowering (about 9 kJ/mol to first order) is treated only roughly, and may be missed in part or wholly. Every method shares that error.", "ωB97M-V": 222.4, "PBE0-D3(BJ)": 218.8, "r²SCAN-D4": 235.5, "ωB97M(2)": 223.8, "CCSD(T)": 206.5}, {"member": "PtCl3 (X = Cl)", "note": "PtCl2 has a degenerate ground state, whose spin–orbit lowering (about 8 kJ/mol to first order) is treated only roughly, and may be missed in part or wholly. Every method shares that error. The DFT code warned of PtCl2 in CCSD(T) (reference not lowest), so that method's value is less sure.", "ωB97M-V": 176.5, "PBE0-D3(BJ)": 189.5, "r²SCAN-D4": 197.8, "ωB97M(2)": 182.7, "CCSD(T)": 173.0}, {"member": "PtBr3 (X = Br)", "note": "PtBr2 has a degenerate ground state, whose spin–orbit lowering (about 11 kJ/mol to first order) is treated only roughly, and may be missed in part or wholly. Every method shares that error. The DFT code warned of PtBr2 in CCSD(T) (reference not lowest), so that method's value is less sure.", "ωB97M-V": 134.6, "PBE0-D3(BJ)": 157.5, "r²SCAN-D4": 165.2, "ωB97M(2)": 154.8, "CCSD(T)": 146.8}, {"member": "PtI3 (X = I)", "note": "PtI2 has a degenerate ground state, whose spin–orbit lowering (about 18 kJ/mol to first order) is treated only roughly, and may be missed in part or wholly. Every method shares that error. CCSD(T) is unsure for PtI2, whose T1 diagnostic is 0.041. The DFT code warned of PtI2 in CCSD(T) (reference not lowest), so that method's value is less sure.", "ωB97M-V": 110.1, "PBE0-D3(BJ)": 134.3, "r²SCAN-D4": 135.9, "ωB97M(2)": 136.2, "CCSD(T)": 131.3}], "agreement": {"margin": 4.0, "all methods": {"on_each_member's_sign": {"agree": 4, "disagree": 0}, "on_each_pair's_order": {"agree": 6, "disagree": 0}}, "PBE0-D3(BJ) against ωB97M-V": {"on_each_member's_sign": {"agree": 4, "disagree": 0}, "on_each_pair's_order": {"agree": 6, "disagree": 0}, "mean_difference": 14.1, "mean_absolute_difference_as_percent_of_the_mean_size": 9.9, "mean_absolute_difference_in_changes_between_members_as_percent_of_their_mean_size": 24.6}, "r²SCAN-D4 against ωB97M-V": {"on_each_member's_sign": {"agree": 4, "disagree": 0}, "on_each_pair's_order": {"agree": 6, "disagree": 0}, "mean_difference": 22.7, "mean_absolute_difference_as_percent_of_the_mean_size": 14.1, "mean_absolute_difference_in_changes_between_members_as_percent_of_their_mean_size": 15.0}, "ωB97M(2) against ωB97M-V": {"on_each_member's_sign": {"agree": 4, "disagree": 0}, "on_each_pair's_order": {"agree": 6, "disagree": 0}, "mean_difference": 13.5, "mean_absolute_difference_as_percent_of_the_mean_size": 8.4, "mean_absolute_difference_in_changes_between_members_as_percent_of_their_mean_size": 23.3}, "CCSD(T) against ωB97M-V": {"on_each_member's_sign": {"agree": 4, "disagree": 0}, "on_each_pair's_order": {"agree": 6, "disagree": 0}, "mean_difference": 3.5, "mean_absolute_difference_as_percent_of_the_mean_size": 8.2, "mean_absolute_difference_in_changes_between_members_as_percent_of_their_mean_size": 33.5}}}, {"quantity": "the length of the bond that breaks, in Å", "methods_and_checks": ["Relaxed in PBE0-D3(BJ), in the DFT code. On 33 measured gas-phase bond lengths, PBE0-D3(BJ) is off by a mean of 0.009 Å (0.5%), and passes the marks that were set beforehand."], "members": [{"member": "PtF3 (X = F)", "PBE0-D3(BJ)": 1.867}, {"member": "PtCl3 (X = Cl)", "PBE0-D3(BJ)": 2.189}, {"member": "PtBr3 (X = Br)", "PBE0-D3(BJ)": 2.322}, {"member": "PtI3 (X = I)", "PBE0-D3(BJ)": 2.492}]}]}